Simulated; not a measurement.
{"formula": "BiB2O4(OH)", "space_group": "P3_1", "property": "effective masses", "method": {"name": "r²SCAN without spin–orbit coupling or phonons, as the bare bands' conductivity masses, averaged over each edge's carriers at 300 K", "program": "The DFT code and BoltzTraP2 26.3.1", "known_error": "Without spin–orbit coupling, masses in compounds of Tl, Pb, Bi, Po or At can be far off, and in our tests on two lead chalcogenides were about four times the measured ones or more."}, "notes": ["A carrier's mass is the harmonic mean over directions.", "The distance to the next band is the least at one k-point, among the states within 0.1 eV of the edge.", "Spin–orbit coupling on its heavy atoms can change the masses markedly.", "The remaining notes are on the crystal's structure and ground state.", "With spin–orbit coupling a gap in r²SCAN is usually too narrow, so it needn't be nearer the real one than the gap without."], "values": {"electron_mass_mₑ": 1.4, "electron_masses_by_direction_mₑ": {"in the ab plane": 1.9, "along c": 0.92}, "electron_density_of_states_mass_mₑ": 3.0, "effective_density_of_conduction_states_at_300_K_per_cm3": 1.3e+20, "conduction_bottom_at": "L", "distance_to_the_next_conduction_band_eV": 0.19, "hole_mass_mₑ": 2.4, "hole_masses_by_direction_mₑ": {"in the ab plane": 6.7, "along c": 1.0}, "hole_density_of_states_mass_mₑ": 5.9, "effective_density_of_valence_states_at_300_K_per_cm3": 3.6e+20, "valence_top_at": "M", "distance_to_the_next_valence_band_eV": 0.39}, "structure": {"cell": {"a": 6.688, "c": 6.681}, "sites": [["Bi", "3a", 0.0505, 0.4328, 0], ["H", "3a", 0.5681, 0.2388, 1.0093], ["B", "3a", 0.1105, 0.103, 0.402], ["B", "3a", 0.3899, 0, 0.2156], ["O", "3a", 0.0125, 0.0677, 0.9293], ["O", "3a", 0.1335, 0.3353, 0.4081], ["O", "3a", 0.144, 0.5765, 0.6929], ["O", "3a", 0.3405, 0.1487, 0.3438], ["O", "3a", 0.5455, 0.3968, 0.7694]], "relaxed_in": "r²SCAN", "starting_structure": "a calculated one from the Materials Cloud three-dimensional crystals database, as copied in the data set Massive Atomic Diversity"}, "ground_state": {"method": "r²SCAN", "program": "dft", "energy_above_hull_meV_per_atom": 5, "magnetic_order": "none"}, "notes_on_the_results": {"notes": ["The remaining notes are on the crystal's structure and ground state.", "Without spin–orbit coupling, a wide gap in r²SCAN of an oxide of Bi is typically within about 10% of the measured edge of absorption."]}, "run_times": {"this_property": ["r²SCAN single point with band energies, 5 runs (27 atoms, 4×4×4 k-mesh): from 14 s (bands at 36 k-points) to 40 s (bands at 320 k-points) on 16 vCPUs (AMD EPYC), summing to 2.5 min.", "BoltzTraP2, band interpolation and Boltzmann transport (27 atoms, 5 bands, 512 irreducible k-points): 5 s on 4 vCPUs (AMD EPYC).", "Together these used 41 vCPU-minutes."]}}